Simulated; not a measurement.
{"formula": "Ba4TiP4", "space_group": "P-43n", "property": "surface energy and band edges", "of": {"face": "(2 1 0)", "terminations": ["P (out of Ba5P2), with Ba at 0.97 Å, P at 1.23 Å, Ba2P (out of Ba5P) at 1.58 Å, Ti at 1.85 Å, 4 Ba (out of Ba5P) at 2.21 Å and P at 2.47 Å beneath it as cut", "BaP (out of Ba5P), with 3 Ba (out of Ba5P) at 0.65 Å, BaP (out of Ba2P) at 1.05 Å, BaP5 at 1.38 Å, Ti at 1.74 Å, Ba5P (out of Ba5P2) at 2.25 Å and Ba2P5 at 2.59 Å beneath it as cut"]}, "method": {"name": "r²SCAN+rVV10 on a slab", "program": "dft", "known_error": "In our r²SCAN tests on ten faces, ionisation energies were 0.8 eV too low on average and up to 1.7 (MgO and ZnO), and seven faces' affinities 0.4 eV off on average and up to 1.2; the surface energy is untested."}, "notes": ["The band edges are the crystal's own, and leave out the face's states in the gap, which either side may hold.", "The cut isn't flat, but goes round some atoms.", "The cut breaks 14.4 Ba–P (3.25 to 3.48 Å) bonds per nm², for the two new faces together.", "The slab's two sides differ, so its energy and stress are their means, and any pair of numbers is in the order of the terminations.", "The slab is bare and stoichiometric. A learned potential (PET-OMat) chose its cut and starting positions, from which r²SCAN+rVV10 relaxed it, with its middle held. A reconstruction may have been missed.", "The remaining notes are on the crystal's structure and ground state.", "The gap in r²SCAN+rVV10 is typically 20 to 30% too narrow, by our tests."], "caution": "Some of these results are doubtful; see the notes after them.", "structure": {"cell": {"a": 13.169}, "sites": [["Ba", "8e", 0.1493, 0.1493, 0.1493], ["Ba", "24i", 0.0911, 0.3508, 0.8634], ["Ti", "2a", 0, 0, 0], ["Ti", "6c", 0.25, 0.5, 0], ["P", "8e", 0.3952, 0.3952, 0.3952], ["P", "24i", 0.1039, 0.3501, 0.6109]], "relaxed_in": "r²SCAN+rVV10", "starting_structure": "a measured one from the Crystallography Open Database", "slab": {"atoms": 216, "thickness_A": 17.7, "surface_cell": {"a": 13.17, "b": 29.45, "gamma": 90.0}}}, "values": {"mean_surface_energy_J_per_m2": 0.81, "ionisation_energy_eV": [3.36, 3.17], "electron_affinity_eV": [2.08, 1.89], "filled_surface_states_above_valence_top_eV": 0.45, "empty_surface_states_below_conduction_bottom_eV": 0.48, "mean_tensile_surface_stress_averaged_over_directions_N_per_m": 0.4, "outer_atoms_move_out_from_slab_middle_A": [{"P": -0.2}, {"Ba": 0.02, "P": -0.2}]}, "ground_state": {"method": "r²SCAN+rVV10", "program": "dft", "energy_above_hull_meV_per_atom": 0, "magnetic_order": "none"}, "notes_on_the_results": {"notes": ["The slab has a gap of at most 0.4 eV, because its faces have states of their own or charge passes between them. Moments or a larger reconstruction could widen the gap and lower the energy.", "A calculation of the band edges in HSE06 failed.", "Another cut of this face, which the learned potential puts about as low or lower, wasn't calculated to the end or failed a check."]}, "run_times": {"this_property": ["The learned potential PET-OMat, first guess at the structure, which DFT may not use (72 atoms): 10 s on 4 vCPUs (AMD EPYC).", "The learned potential PET-OMat, screening and relaxations of candidate slabs, 6 runs: from 11 s (at most 128 atoms) to 4.9 min (at most 200 atoms, 4 faces) on 16 vCPUs, summing to 12 min.", "r²SCAN+rVV10 single point, 25 runs: from 18 s (72 atoms, 2×2×2 k-mesh) to 8.0 min (144 atoms, 25 k-points, cell with vacuum) on 16 vCPUs (AMD EPYC), summing to 75 min.", "r²SCAN+rVV10 single point, 3 runs (216 atoms, cell with vacuum): from 4.1 min (6 k-points) to 18 min (10 k-points) on 32 vCPUs, summing to 36 min.", "r²SCAN+rVV10 relaxation in a fixed cell, 5 runs (cell with vacuum): from 66 s (72 atoms, 4 k-points, 5 steps) to 4.5 min (144 atoms, 2 k-points, 6 steps) on 16 vCPUs (AMD EPYC), summing to 15 min.", "r²SCAN+rVV10 relaxation in a fixed cell, 3 runs (216 atoms, cell with vacuum): from 3.2 min (2 k-points, 5 steps) to 6.6 min (4 k-points, 7 steps) on 32 vCPUs (AMD EPYC), summing to 16 min.", "r²SCAN+rVV10 single point with band energies, 3 runs: from 16 s (72 atoms, 4 k-points, bands at 1 k-point) to 10 min (144 atoms, 9 k-points, bands at 14 k-points, cell with vacuum) on 16 vCPUs (AMD EPYC), summing to 11 min.", "r²SCAN+rVV10 single point with band energies, 3 runs (216 atoms, cell with vacuum): from 9.7 min (6 k-points, bands at 9 k-points) to 12 min (3 k-points, bands at 10 k-points) on 32 vCPUs (AMD EPYC), summing to 32 min.", "HSE06 single point (72 atoms, 4 k-points): 66 s on 32 vCPUs (AMD EPYC).", "HSE06 single point, 2 runs (cell with vacuum): 5.8 min (72 atoms, 4 k-points) and 9.1 min (144 atoms, 2 k-points) on 16 vCPUs (AMD EPYC).", "HSE06 single point, out of memory (144 atoms, 2 k-points, cell with vacuum): 13 s on 16 vCPUs (AMD EPYC).", "Together these used 80 vCPU-hours.", "These runs were for 6 cuts of its faces together."]}}